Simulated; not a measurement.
{"formula": "K3NaVCl6", "space_group": "R-3c", "property": "magnetic ground state among collinear orders", "method": {"name": "r²SCAN+U+rVV10 (U = 1 eV on V)", "program": "dft", "known_error": "On oxides and halides with a U in our tests, it told rightly whether a magnet has a net moment or is an antiferromagnet in 158 of 184, missed measured ordered moments by 0.3 μB on average, and gave an order to 10 of 11 that really have none. Its competing phases and elements may have used any of our builds. Put on one zero, their energies agreed within 0.13 meV per atom in nine of ten, but about one magnetic run in fifty ended in another state."}, "notes": ["The moments are spins alone, and a site's is that within a sphere whose radius is about 0.4 of its atom's shortest bond.", "In our tests on five chlorides and bromides, the gap in r²SCAN with a U was up to 1.5 eV too narrow."], "caution": "Some of these results are doubtful; see the notes after them.", "structure": {"cell": {"a": 11.872, "c": 13.723}, "sites": [["K", "18e", 0.3786, 0, 0.25], ["Na", "6a", 0, 0, 0.25], ["V", "6b", 0, 0, 0], ["Cl", "36f", 0.028, 0.1819, 0.391]], "relaxed_in": "r²SCAN+U+rVV10 (U = 1 eV on V)", "starting_structure": "a guess, made by putting other elements into another crystal's structure, and relaxing or resizing it with learned potentials"}, "values": {"magnetic_order": "antiferromagnetic", "kind_of_order_is_decided_in_this_method": true, "net_moment_μB_per_formula_unit": 0.0, "site_moments_μB": {"V": [2.5, -2.5]}, "list_of_orders": [{"order": "the ground state's order (spins opposed in all of the V–V pairs at 6.86 Å and all at 7.23 Å)", "energy_meV_per_magnetic_atom": -0.5}, {"order": "spins opposed in all of the V–V pairs at 6.86 Å and 1/3 at 7.23 Å", "energy_meV_per_magnetic_atom": -0.4}, {"order": "spins opposed in half of the V–V pairs at 6.86 Å and half at 7.23 Å", "energy_meV_per_magnetic_atom": -0.2}, {"order": "spins opposed in none of the V–V pairs at 6.86 Å and 2/3 at 7.23 Å", "energy_meV_per_magnetic_atom": -0.1}, {"order": "parallel spins", "energy_meV_per_magnetic_atom": 0}]}, "ground_state": {"method": "r²SCAN+U+rVV10", "program": "dft", "energy_above_hull_meV_per_atom": 0}, "notes_on_the_results": {"notes": ["By their coarse meshes of k-points, the list's energies can be several meV off.", "The lowest orders that were compared lie within 1 meV per magnetic atom of each other, so in this method the crystal would order only below about 10 K, if at all, unless other pairs of spins couple more strongly.", "Spins are opposed in all of the V–V pairs at 6.86 Å and in all at 7.23 Å. The spins form alternating (101) layers, 4.1 Å apart. With its spins parallel, the net moment is 3.00 μB per formula unit, which counts the spin outside the spheres too.", "This is the lowest state found from six collinear starts. The list's distances and energies, per V, are from rougher runs with fewer k-points, on the structure relaxed from parallel spins. With the full k-points, and relaxed only where that promised a gain, this state lies 0.5 meV per V below parallel spins. Relaxing this order promised next to no gain, so its structure is the one to which the parallel start relaxed. The list leaves out the state without moments, which lies at +3217."]}}